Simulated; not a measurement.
{"material": "amorphous SiO₂/largely crystalline HfO₂ with an oxide layer of 50% P and 50% Zr", "family": "dipole layers between amorphous silica and largely crystalline hafnia", "design": {"dopant": "Zr", "codopant": "P", "share": 50}, "added_cations_1e14_per_cm2": {"P": 3.63, "Zr": 3.63}, "method": "Learned potentials made this structure. NEP89 quenched the two films, and PET-MAD relaxed them, and then, with every mass set to 25 u, melted the middle of the stack at 5000 K, held it at 3200 K for 4.5 ps, cooled it to 1400 K in 9 ps and then to 100 K, and relaxed it. r²SCAN at 500 eV (PAW, Γ point, dipole correction) then relaxed it for up to 12 steps, towards 0.12 eV/Å. Atoms tagged 0 stayed where the potentials put them, and those tagged 2 moved as one body. The undoped stacks' and crystalline oxides' values were calculated beforehand in the DFT code, with the same PAW files. A threshold shift is the vacuum step of a blank, which is the same stack with a layer of HfO₂, less this stack's. In trials with P alone, no chain of bonds joined the silica to the hafnia in 3 of 16 cells. The shift of such a cell is that of two separate faces with the oxide between them, and not of a bonded gate stack.", "check_against_measurements": "This method missed its check: for six elements, differences between mean shifts were 0.32 V off, where 0.25 was allowed and predicting no change gives 0.44. That supports a large change's direction, and not its size. The other quantities are unchecked. No measured shift was compared for P. No measured shift was compared for Zr.", "limits": "There is no silicon channel, gate metal or fixed charge, and the layer was put at the interface by hand. The potentials have no explicit long-range electrostatics. PET-MAD's energies favour large dipoles more than r²SCAN's do, so it probably exaggerates differences between layers. The slab's free faces can set its gap. The melt's height is fixed by an assumed volume for each oxide, which the added thickness mostly repeats.", "note": "This is one small glass. Its step scatters from glass to glass by 0.6 to 1.2 V, depending on the layer, so only the mean of many is a prediction. A state's shares are as the DFT code divides it among the atoms, and another division would give other shares.", "zero_of_the_shifts": "The blank only adds HfO₂ to HfO₂, which should shift nothing, yet its vacuum step lies 0.26 ± 0.05 V from that of the stack with no layer, for an unknown cause. So the zero of these shifts is unsure by about that much, and those from the blank were mostly more negative than the measured ones.", "threshold_shift_of_all_cells_V": {"mean": -0.347, "standard_error": 0.082, "cells": 127, "mean_from_the_stack_with_no_layer": -0.082}, "r2SCAN": {"vacuum_step_hafnia_less_silica_eV": -0.95, "slab_gap_eV": 4.382, "highest_filled_state_shares": {"O": 0.95, "Si": 0.0, "Hf": 0.05, "P": 0.0, "Zr": 0.0}, "lowest_empty_state_shares": {"O": 0.35, "Si": 0.0, "Hf": 0.1, "P": 0.02, "Zr": 0.53}, "threshold_shift_V": -0.599, "largest_force_left_eV_per_angstrom": 0.099, "dopants": {"P": {"effective_coordination_number": 3.96, "oxygen_bond_angstrom": 1.541, "share_of_its_oxygens_on_Si": 0.19, "share_of_its_oxygens_on_Hf": 0.25}, "Zr": {"effective_coordination_number": 5.09, "oxygen_bond_angstrom": 2.082, "share_of_its_oxygens_on_Si": 0.25, "share_of_its_oxygens_on_Hf": 0.25}}, "Si_O_Si_bridges": 44, "oxygens_on_one_Si": 8, "O_O_bonds": 0}, "structure_from_the_learned_potentials": {"cell_angstrom": [10.5, 10.5, 30.0], "elements": "O O Si O O O O O O O Si O O O Si Si O O Si Si O O Si Si O O Si O Si Si O Si Si Si Si Si O Si Si O Si O Si O O O O O Si O O O O O O Si O O O O O O O Si O O Si O O O O O Hf O O Hf O O O O O Hf Hf Hf O Hf O O O O Hf O O O Hf O O Hf Hf O O O O O O O Hf O O O Hf Hf Hf O O O O O O O O Hf O O O Hf Hf Hf O Hf O Hf O O Hf O O O O Hf Hf Hf O O O P P Zr Zr O O O P O O O O O O O O O O P Zr O Zr O O O", "tags": "01011101001011010000100101111100011100000000010100001111011111011111100021121221221111222221221111221121121221112112212122112112122221121122122111111111111111111111111111", "positions_angstrom": [[8.918, 8.432, 8.467], [2.529, 5.547, 14.587], [9.775, 1.052, 7.234], [7.894, 10.094, 10.168], [10.227, 8.648, 10.604], [5.896, 0.539, 11.553], [4.837, 8.443, 8.065], [0.194, 4.651, 13.965], [6.283, 1.078, 8.681], [0.777, 1.049, 6.646], [7.432, 7.437, 12.562], [5.702, 6.305, 5.637], [2.18, 8.331, 11.448], [5.232, 6.371, 10.033], [7.134, 6.383, 6.509], [0.621, 8.284, 11.871], [3.78, 4.45, 5.382], [2.109, 9.531, 5.522], [1.842, 8.138, 6.363], [5.511, 2.351, 8.036], [8.542, 6.511, 13.375], [2.535, 3.349, 7.336], [4.111, 5.93, 6.033], [8.367, 3.567, 10.508], [6.579, 3.515, 7.813], [0.46, 6.843, 12.567], [0.155, 1.836, 10.094], [4.836, 4.251, 11.518], [10.081, 6.165, 13.758], [8.706, 8.709, 10.037], [4.159, 5.885, 7.657], [8.142, 3.76, 7.535], [2.794, 3.078, 8.905], [1.083, 0.39, 12.597], [3.218, 4.586, 11.482], [1.82, 4.206, 14.071], [8.94, 2.442, 6.934], [2.239, 0.499, 6.22], [9.228, 8.556, 6.877], [8.087, 7.658, 6.107], [5.133, 6.892, 8.5], [8.111, 5.044, 6.51], [3.501, 2.99, 6.071], [4.367, 2.756, 9.104], [4.866, 2.257, 6.561], [0.143, 0.914, 11.422], [2.849, 6.98, 5.714], [7.401, 4.72, 11.133], [3.508, 9.333, 8.395], [3.264, 0.193, 7.501], [6.653, 6.576, 8.052], [2.259, 8.384, 7.932], [7.937, 7.651, 11.008], [3.179, 6.1, 11.99], [2.561, 0.366, 11.937], [3.287, 9.516, 11.463], [0.204, 7.961, 6.42], [2.64, 4.328, 9.979], [7.567, 2.191, 10.627], [6.107, 6.498, 12.435], [7.052, 8.879, 13.214], [0.459, 9.445, 12.993], [8.663, 4.085, 9.046], [6.845, 0.814, 10.239], [3.733, 9.722, 9.935], [9.933, 3.151, 10.804], [5.911, 5.431, 11.218], [1.647, 2.071, 9.482], [2.359, 3.719, 12.6], [9.102, 10.183, 6.625], [2.8, 1.732, 5.289], [9.939, 0.973, 8.854], [10.339, 8.028, 24.284], [5.038, 10.441, 20.8], [8.632, 2.637, 20.836], [6.839, 2.78, 24.287], [1.586, 2.619, 20.844], [1.592, 4.073, 24.659], [3.339, 1.304, 22.897], [6.838, 5.288, 19.193], [10.337, 9.279, 22.701], [3.339, 2.778, 24.285], [5.184, 1.323, 19.177], [8.667, 6.393, 19.36], [8.519, 7.876, 20.894], [8.645, 1.257, 19.342], [8.589, 1.634, 24.711], [3.339, 6.555, 22.899], [6.84, 6.554, 22.899], [8.587, 9.323, 24.659], [8.589, 5.442, 23.186], [7.235, 7.865, 18.741], [10.34, 6.557, 22.895], [1.588, 1.632, 24.709], [1.539, 1.182, 19.38], [8.543, 10.455, 20.991], [3.2, 7.618, 18.85], [10.365, 3.765, 20.591], [3.339, 8.028, 24.286], [5.089, 1.632, 24.71], [5.454, 1.463, 17.036], [1.661, 7.912, 20.88], [10.338, 1.306, 22.898], [1.626, 10.446, 21.01], [6.921, 2.394, 19.071], [5.09, 6.882, 24.711], [4.956, 6.261, 19.251], [6.838, 9.278, 22.702], [10.338, 4.029, 22.704], [10.308, 10.373, 19.087], [6.875, 9.017, 20.527], [10.313, 9.045, 20.624], [6.84, 8.027, 24.286], [1.6, 5.171, 21.081], [10.362, 2.356, 18.985], [5.085, 4.073, 24.66], [8.586, 4.074, 24.661], [4.947, 6.899, 14.821], [6.839, 1.305, 22.899], [2.968, 10.168, 18.758], [8.591, 6.882, 24.711], [5.089, 0.192, 23.186], [5.044, 5.154, 21.028], [6.94, 10.314, 18.904], [3.339, 4.028, 22.701], [3.341, 3.711, 20.596], [6.875, 3.818, 20.59], [1.588, 0.193, 23.184], [5.127, 2.668, 20.739], [5.089, 5.443, 23.187], [5.088, 9.322, 24.659], [8.588, 0.194, 23.186], [6.839, 4.027, 22.703], [5.134, 7.884, 20.511], [3.333, 9.03, 20.457], [1.587, 9.323, 24.657], [8.627, 5.148, 21.044], [10.415, 5.126, 19.148], [3.339, 9.277, 22.702], [10.339, 2.778, 24.287], [1.541, 6.44, 19.456], [1.588, 5.443, 23.187], [1.588, 6.882, 24.711], [6.306, 10.005, 15.674], [9.268, 6.414, 17.242], [2.5, 1.395, 14.946], [6.558, 1.027, 16.065], [7.581, 9.138, 17.158], [5.748, 10.407, 13.433], [2.599, 8.504, 15.005], [4.674, 8.433, 16.824], [10.333, 7.605, 19.275], [10.183, 7.412, 16.583], [5.129, 6.042, 17.193], [4.314, 9.045, 12.637], [7.928, 0.878, 16.81], [6.901, 7.517, 16.136], [9.519, 8.815, 16.619], [6.548, 1.618, 14.653], [1.234, 1.164, 14.004], [2.266, 2.962, 15.136], [3.262, 5.104, 19.131], [3.813, 1.008, 14.301], [5.415, 7.182, 16.239], [3.333, 7.141, 13.683], [10.401, 7.03, 15.102], [2.715, 8.971, 16.884], [2.269, 0.601, 16.247], [1.135, 7.53, 17.159], [3.33, 2.216, 19.057]]}, "structure_after_r2SCAN": {"cell_angstrom": [10.5, 10.5, 30.0], "elements": "O O Si O O O O O O O Si O O O Si Si O O Si Si O O Si Si O O Si O Si Si O Si Si Si Si Si O Si Si O Si O Si O O O O O Si O O O O O O Si O O O O O O O Si O O Si O O O O O Hf O O Hf O O O O O Hf Hf Hf O Hf O O O O Hf O O O Hf O O Hf Hf O O O O O O O Hf O O O Hf Hf Hf O O O O O O O O Hf O O O Hf Hf Hf O Hf O Hf O O Hf O O O O Hf Hf Hf O O O P P Zr Zr O O O P O O O O O O O O O O P Zr O Zr O O O", "tags": "01011101001011010000100101111100011100000000010100001111011111011111100021121221221111222221221111221121121221112112212122112112122221121122122111111111111111111111111111", "positions_angstrom": [[8.918, 8.432, 8.467], [2.516, 5.596, 14.51], [9.775, 1.052, 7.234], [7.858, 10.077, 10.165], [10.25, 8.748, 10.529], [5.834, 0.582, 11.471], [4.837, 8.443, 8.065], [0.167, 4.691, 13.889], [6.283, 1.078, 8.681], [0.777, 1.049, 6.646], [7.428, 7.451, 12.507], [5.702, 6.305, 5.637], [2.173, 8.329, 11.417], [5.227, 6.36, 10.019], [7.134, 6.383, 6.509], [0.602, 8.28, 11.785], [3.78, 4.45, 5.382], [2.109, 9.531, 5.522], [1.842, 8.138, 6.363], [5.511, 2.351, 8.036], [8.508, 6.533, 13.362], [2.535, 3.349, 7.336], [4.111, 5.93, 6.033], [8.384, 3.558, 10.507], [6.579, 3.515, 7.813], [0.36, 6.796, 12.343], [0.157, 1.833, 10.095], [4.817, 4.253, 11.5], [10.065, 6.193, 13.628], [8.712, 8.727, 10.022], [4.159, 5.885, 7.657], [8.142, 3.76, 7.535], [2.794, 3.078, 8.905], [1.033, 0.361, 12.594], [3.206, 4.612, 11.434], [1.788, 4.263, 13.996], [8.94, 2.442, 6.934], [2.239, 0.499, 6.22], [9.228, 8.556, 6.877], [8.087, 7.658, 6.107], [5.133, 6.892, 8.5], [8.111, 5.044, 6.51], [3.501, 2.99, 6.071], [4.367, 2.756, 9.104], [4.866, 2.257, 6.561], [0.104, 0.909, 11.421], [2.849, 6.98, 5.714], [7.391, 4.689, 11.123], [3.508, 9.333, 8.395], [3.264, 0.193, 7.501], [6.653, 6.576, 8.052], [2.259, 8.384, 7.932], [8.001, 7.624, 10.976], [3.166, 6.132, 11.913], [2.513, 0.355, 11.94], [3.258, 9.533, 11.434], [0.204, 7.961, 6.42], [2.632, 4.354, 9.931], [7.618, 2.164, 10.621], [6.115, 6.509, 12.373], [7.046, 8.916, 13.103], [0.436, 9.393, 12.958], [8.663, 4.085, 9.046], [6.846, 0.821, 10.219], [3.708, 9.758, 9.917], [9.955, 3.164, 10.796], [5.91, 5.414, 11.195], [1.658, 2.066, 9.497], [2.327, 3.758, 12.537], [9.102, 10.183, 6.625], [2.8, 1.732, 5.289], [9.939, 0.973, 8.854], [10.473, 8.226, 23.974], [5.193, 10.634, 20.554], [8.773, 2.821, 20.529], [6.973, 2.978, 23.976], [1.714, 2.801, 20.508], [1.726, 4.271, 24.348], [3.473, 1.503, 22.586], [6.974, 5.474, 18.926], [10.471, 9.477, 22.39], [3.473, 2.977, 23.974], [5.286, 1.501, 18.903], [8.786, 6.586, 19.084], [8.629, 8.069, 20.602], [8.778, 1.458, 19.031], [8.723, 1.832, 24.4], [3.473, 6.754, 22.588], [6.974, 6.753, 22.588], [8.721, 9.521, 24.348], [8.723, 5.641, 22.875], [7.336, 8.048, 18.447], [10.474, 6.755, 22.584], [1.722, 1.83, 24.398], [1.685, 1.385, 19.031], [8.673, 10.648, 20.672], [3.294, 7.83, 18.543], [10.498, 3.95, 20.278], [3.473, 8.227, 23.975], [5.223, 1.831, 24.4], [5.556, 1.685, 16.771], [1.793, 8.101, 20.587], [10.472, 1.504, 22.588], [1.765, 10.645, 20.678], [7.046, 2.572, 18.784], [5.224, 7.081, 24.4], [5.107, 6.454, 18.977], [6.972, 9.476, 22.392], [10.472, 4.228, 22.394], [10.45, 10.558, 18.769], [6.998, 9.22, 20.237], [10.441, 9.252, 20.32], [6.974, 8.226, 23.975], [1.724, 5.35, 20.772], [10.489, 2.549, 18.661], [5.219, 4.272, 24.349], [8.72, 4.273, 24.35], [5.007, 6.974, 14.628], [6.973, 1.504, 22.588], [3.255, 10.389, 18.519], [8.725, 7.08, 24.4], [5.223, 0.39, 22.875], [5.176, 5.344, 20.725], [7.044, 10.5, 18.601], [3.473, 4.227, 22.39], [3.464, 3.909, 20.284], [7.006, 3.989, 20.292], [1.722, 0.391, 22.873], [5.246, 2.857, 20.444], [5.223, 5.641, 22.876], [5.222, 9.521, 24.348], [8.722, 0.392, 22.875], [6.973, 4.226, 22.392], [5.255, 8.081, 20.211], [3.47, 9.224, 20.205], [1.721, 9.521, 24.346], [8.772, 5.329, 20.742], [10.543, 5.317, 18.841], [3.473, 9.475, 22.391], [10.473, 2.977, 23.976], [1.655, 6.632, 19.161], [1.722, 5.641, 22.876], [1.722, 7.081, 24.4], [6.331, 10.178, 15.472], [9.349, 6.589, 16.972], [2.442, 1.454, 14.899], [6.628, 1.215, 15.797], [7.684, 9.312, 16.878], [5.729, 10.432, 13.336], [2.705, 8.627, 14.868], [4.822, 8.54, 16.613], [10.445, 7.797, 19.007], [10.284, 7.576, 16.327], [5.34, 6.148, 16.947], [4.323, 9.059, 12.553], [8.018, 1.056, 16.483], [7.02, 7.696, 15.823], [9.624, 8.976, 16.318], [6.568, 1.746, 14.368], [1.168, 1.142, 13.998], [2.19, 3.014, 15.052], [3.4, 5.326, 18.844], [3.748, 1.059, 14.264], [5.557, 7.305, 16.003], [3.333, 7.183, 13.599], [10.536, 7.152, 14.862], [2.85, 9.087, 16.754], [2.228, 0.724, 16.241], [1.222, 7.667, 16.933], [3.461, 2.448, 18.739]]}, "run_times": ["melt and quench of 2 cells with the learned potential PET-MAD, 64 runs (170 atoms): 2,089 to 5,265 s each on 4 vCPUs (AMD EPYC, Intel Xeon).", "r²SCAN relaxation, 128 runs (170 atoms): 126 to 1,198 s each on 16 vCPUs (AMD EPYC, Intel Xeon).", "HSE06 single point, 4 runs (170 atoms): 763 to 935 s each on 16 vCPUs (Intel Xeon)."]}